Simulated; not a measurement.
{"formula": "NiAl", "space_group": "R-3", "property": "optical response and colour of a metal", "method": {"name": "r²SCAN", "program": "dft", "known_error": "In our tests on 21 metals, its reflectance near 633 nm missed the measured one by 4 percentage points in the median, but by 19 to 28 in copper, TiN and AuAl₂, and in an earlier test by 38 in VN."}, "notes": ["The spectrum is that of independent particles, without local fields or spin–orbit coupling. The free electrons' damping isn't calculated, but taken as 0.1 eV. The transitions between bands are smeared by 0.1 eV, and their lifetimes, which would smooth peaks and dips, are left out.", "A reflectance is a flat surface's at normal incidence, and the colour is that of its mirror reflection in daylight. They and ε are means over polarisations. The film is free-standing and has that mean ε, and the sunlight is AM1.5G. The sphere is far smaller than the wavelength, and a value for a range is a mean over photon energy.", "The lowest plasmon is taken as the first energy at which ε₁ rises through zero with an ε₂ under 2, or under 5 if that zero is sharp. The strongest peak of energy loss can lie far higher. Over 8 eV ε₁ often grazes zero, so the plasmon can be many eV wide, and another zero could have counted. Its energy hasn't been tested against measurement."], "values": {"unscreened_plasma_energy_of_free_electrons_eV": 2.53, "least_unscreened_plasma_energy_over_polarisations_eV": 2.2, "polarisation_of_plasmon_and_onset": "along c", "lowest_plasmon_eV": 18.99, "interband_onset_eV": null, "reflectance_percent": {"450 nm": 47, "550 nm": 46, "633 nm": 48, "650 nm": 50}, "permittivity_at_633_nm": {"ε1": 1.7, "ε2": 16}, "interband_ε2": {"0.5 eV": 50, "0.75 eV": 53, "1 eV": 44, "1.25 eV": 31, "1.5 eV": 24, "2 eV": 15, "3 eV": 15, "5 eV": 10}, "colour_CIELAB": {"L*": 74, "a*": 1, "b*": -1, "C*": 1}, "sunlight_absorbed_by_an_opaque_piece_percent": 45, "daylight_through_a_10_nm_film_percent": 28, "width_of_hyperbolic_range_eV": 0.0, "absorption_of_a_small_sphere_in_water_um2_per_um3": {"400 to 700 nm": 14, "700 to 1350 nm": 5.3}, "mean_interband_ε2_from_800_to_2500_nm": 41}, "structure": {"cell": {"a": 14.711, "c": 4.961}, "sites": [["Ni", "3a", 0, 0, 0], ["Ni", "18f", 0.0152, 0.4305, 0.3256], ["Ni", "18f", 0.0663, 0.8871, 0.3389], ["Al", "3b", 0, 0, 0.5], ["Al", "18f", 0.0141, 0.43, 0.8284], ["Al", "18f", 0.0686, 0.8893, 0.8346]], "relaxed_in": "r²SCAN", "starting_structure": "a guess, made by putting other elements into another crystal's structure, and relaxing or resizing it with learned potentials"}, "ground_state": {"method": "r²SCAN", "program": "dft", "energy_above_hull_meV_per_atom": 42, "magnetic_order": "none"}, "notes_on_the_results": {"notes": ["The free electrons' plasma energy is 2.53 eV (2.2 across c and 3.1 along c). The plasmon is given for light polarised along c, where the crystal conducts best. That polarisation's ε₁ first rises through zero at 0.46 eV, but with an ε₂ of 68 that is too damped to count as a plasmon. The lowest zero that is sharp, or has little loss, is the plasmon at 18.99 eV.", "For light polarised along c, the ε₂ of the transitions between bands is already over 1 at 0.3 eV, the lowest energy that is looked at, so no onset is given. A clear window, in which it stays under 1 just above the plasmon, is looked for only where the plasmon lies under 5 eV.", "The absorption of a small sphere of it in water has no strong, clear peak between 0.5 and 5 eV, but rises to 51 μm² per μm³ by 5 eV. The sphere's plasmon needs ε₁ near −3.5 and a small ε₂.", "From 2.64 eV to 3.60 eV, ε₁ is negative for one polarisation and positive for another, and that is the widest of several such stretches. But to count as hyperbolic it has to be larger in size than ε₂ in both, and no such range is 0.05 eV wide. Within that stretch it comes nearest at 3.36 eV, where ε is 3.1 + 13i across c and −1.1 + 13i along c.", "The remaining notes are on the crystal's structure and ground state.", "The crystal lies 42 meV per atom above another structure of this formula, a measured one (COD 9008802) in space group Pm-3m."]}, "run_times": {"this_property": ["r²SCAN single point with independent-particle optics (26 atoms, 189 k-points, 304 bands, k·p interpolation between the k-points): 65 s on 16 vCPUs (AMD EPYC)."]}}